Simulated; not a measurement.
{"formula": "Na2SO3", "space_group": "P-3", "property": "relaxed structure and ground state", "method": {"name": "MS2", "program": "VASP 6.6.1", "in_general": "The crystal is relaxed with density functional theory in VASP, a plane-wave PAW code, using MS2, a meta-GGA functional, with spin. DFT starts from a learned potential's guess (PET-MAD or PET-OMat) where that lies near the starting structure, and from the starting structure too where the guess goes far. A few collinear magnetic orders are tried wherever a moment survives, and the relaxation keeps the starting symmetry unless such an order lowers it. All this is at 0 K, for perfectly ordered crystals, without zero-point energy, spin–orbit coupling, a Hubbard U or long-range dispersion forces. VASP gives the energies, forces and stresses, and our own optimiser moves the atoms and the cell, with the stress corrected for the finite cutoff. In our tests, runs on one structure settled in states up to 0.17 eV per atom apart, and volumes were up to 8% too small."}, "values": {"volume_Å3_per_atom": 12.97, "density_g_per_cm3": 2.69, "formation_energy_eV_per_atom": -1.716, "band_gap_eV": 5.38, "least_direct_gap_eV": 5.67, "magnetic_order": "none"}, "structure": {"cell": {"a": 5.444, "c": 6.066}, "sites": [["Na", "1a", 0, 0, 0], ["Na", "1b", 0, 0, 0.5], ["Na", "2d", "1/3", "2/3", 0.1637], ["S", "2d", "1/3", "2/3", 0.6643], ["O", "6g", 0.1205, 0.3812, 0.7667]], "relaxed_in": "MS2", "starting_structure": "a calculated one from the Materials Project", "before_relaxation": {"space_group": "P-3", "cell": {"a": 5.523, "c": 6.199}, "sites": [["Na", "1a", 0, 0, 0], ["Na", "1b", 0, 0, 0.5], ["Na", "2d", "1/3", "2/3", 0.1659], ["S", "2d", "1/3", "2/3", 0.6649], ["O", "6g", 0.1208, 0.3823, 0.7652]]}}, "notes_on_the_results": {"notes": ["Relaxed Na₂SO₃: space group P-3, 12 atoms in the primitive cell, 12.97 Å³ per atom, 2.69 g/cm³", "Neighbours: Na1 has 6 O at 2.32 Å [NaO₆ octahedron, angles 87 to 93°]. Na2 has 6 O at 2.45 Å [NaO₆ octahedron, angles 81 to 99°]. Na3 has 6 O (3 at 2.39 and 3 at 2.78 Å) and 2 S at 3.03 and 3.04 Å [3 more O at 3.14 Å]. S has 3 O at 1.53 Å and 2 Na at 3.03 and 3.04 Å. O has 1 S at 1.53 Å and 4 Na (3 at 2.32 to 2.45 and 1 at 2.78 Å). The shortest Na–Na distance is 3.03 Å.", "Formation energy: −1.716 eV per atom, from bcc Na (space group Im-3m), orthorhombic S₈ (space group Fddd) and O₂ molecules.", "Magnetism: no moments survive from a start with parallel spins.", "Band gap (MS2): 5.38 eV, indirect, from A to a point near k = (0.33, 0.33, 0.13). The least direct gap is 5.67 eV, at a point near k = (0.29, 0.3, 0.15). Here k is in the reciprocal axes of the conventional cell."]}, "run_times": {"this_calculation": ["VASP, MS2 single point, 2 runs (12 atoms): 1.7 min (150 k-points) and 2.2 min (36 k-points, spin-polarised, light settings) on 4 vCPUs (AMD EPYC).", "The learned potential PET-OMat, finite-difference Hessian to precondition DFT's relaxation (12 atoms): 13 s on 4 vCPUs (AMD EPYC).", "VASP, MS2 relaxation (12 atoms, 36 k-points, 3 steps): 2.5 min on 16 vCPUs (AMD EPYC).", "VASP, MS2 single point with band energies (12 atoms, 72 k-points, bands at 159 k-points): 3.2 min on 16 vCPUs (Intel Xeon).", "Together these used 1.8 vCPU-hours."]}}